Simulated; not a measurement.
{"formula": "Pr2Te4O11", "space_group": "C2/c", "property": "lattice thermal conductivity", "of": {"temperature_K": 600}, "method": {"name": "the phonons' Boltzmann equation with three-phonon, four-phonon and isotope scattering, and wave-like tunnelling between branches, on forces from r²SCAN", "program": "Our DFT code, phono3py 4.13 and FourPhonon 1.3, with our own scripts for the force constants", "known_error": "In our test of r²SCAN near 300 K on 7 crystals with such strongly damped phonons, it was typically a factor of 1.4 from the measured value, and mostly too low."}, "notes": ["The conductivity is a mean over directions, for the perfect lattice as it is at 0 K, whether or not that survives to this temperature.", "The force constants were fitted to the forces in 70 randomly displaced supercells, with Born charges found by perturbation theory in our DFT code with r²SCAN.", "The strongest bonds set the cubic forces' share, which says little of a loosely held atom.", "The carriers' medians are weighted by the heat that each mode carries, and that of the free path needn't be the product of the other two. These medians follow whichever modes still carry the heat, so more scattering can raise them.", "The carriers' speed along a direction is only its part that way, and the figures that name no direction are of the mean.", "Branches are counted from the lowest at each wavevector.", "The phonons' mesh has 162 wavevectors, and a listed mode's share of the heat is that of all its equivalent wavevectors together. The modes nearest Γ also stand for the longer waves that the mesh misses, so their shares, and those of the lowest frequencies, depend on the mesh. The four-phonon rates are sampled at random, so the lifetime and share of a mode that is scattered mostly that way can be far off.", "Tunnelling between branches is in the conductivity, and is left out of the shares of the heat and of the medians.", "The 4f levels of Pr, which scatter phonons and hold heat in a real crystal, are left out.", "An element's sites are numbered in the order in which the structure lists them.", "Wavevectors q are in the reciprocal axes of the conventional cell.", "Our tests of these vibrations against measurement had no crystal with a partly filled 4f shell in the core.", "The values leave out spin–orbit coupling.", "The remaining notes are on the crystal's structure and ground state.", "Pr is calculated as trivalent, with its 4f electrons held in the core, so their moment and levels are left out. Its PAW file is pslibrary's, regenerated with an added f projector that was set by agreement with VASP.", "Pr's filled 4f level can really lie above the anions' bands, and narrow the gap greatly.", "The gap in r²SCAN is usually too narrow, unless a real 4f level lies inside it.", "The ground state's values with spin–orbit coupling are our DFT code's without it, plus the changes that VASP finds in r²SCAN, since our DFT code can't add it with our PAW files that hold 4f electrons in the core."], "caution": "Some of these results are doubtful; see the notes after them.", "structure": {"cell": {"a": 12.756, "b": 5.283, "c": 16.475, "beta": 105.44}, "sites": [["Pr", "8f", 0.1178, 0.2449, 0.0375], ["Te", "8f", 0.1184, 0.2261, 0.7011], ["Te", "8f", 0.1319, 0.2205, 0.3727], ["O", "4e", 0, 0.6522, 0.25], ["O", "8f", 0.0255, 0.0953, 0.6008], ["O", "8f", 0.0734, 0.3765, 0.4531], ["O", "8f", 0.1456, 0.45, 0.1716], ["O", "8f", 0.2073, 0.0389, 0.9421], ["O", "8f", 0.2515, 0.4312, 0.3727]], "relaxed_in": "r²SCAN", "starting_structure": "a measured one from the Crystallography Open Database"}, "values": {"conductivity_W_per_m_K": 1.2, "conductivity_by_axis_W_per_m_K": {"a": 1.6, "b": 1.2, "c": 1.2}, "principal_conductivities_W_per_m_K": [0.72, 1.2, 1.8], "isotopically_pure_conductivity_W_per_m_K": 1.2, "conductivity_in_100_nm_grains_W_per_m_K": 1.1, "conductivity_by_axis_within_one_100_nm_grain_W_per_m_K": {"a": 1.4, "b": 1.1, "c": 1.1}, "frequency_below_which_heat_is_carried_in_100_nm_grains_cm-1": {"50%": 43, "90%": 221}, "percent_of_heat_by_the_lowest_three_branches_in_100_nm_grains": 49, "lattice_thermal_diffusivity_mm2_per_s": 0.5, "isochoric_heat_capacity_MJ_per_m3_K": 2.46, "heat_carriers": {"median_free_path_nm": 12, "median_speed_km_per_s": 2.2, "median_lifetime_ps": 4.8, "percent_of_heat_capacity_that_carries_half_the_heat": 0.45}, "heat_carriers_along_the_best_direction": {"median_speed_km_per_s": 2.0, "median_lifetime_ps": 4.5, "percent_of_heat_capacity_that_carries_half_the_heat": 0.27}, "heat_carriers_along_the_worst_direction": {"median_speed_km_per_s": 1.4, "median_lifetime_ps": 5.8, "percent_of_heat_capacity_that_carries_half_the_heat": 0.23}, "frequency_below_which_heat_is_carried_cm-1": {"50%": 38, "90%": 172}, "percent_of_heat_by_frequency_cm-1": {"0 to 50": 68, "50 to 100": 16, "100 to 150": 5, "150 to 200": 2, "200 to 250": 2, "250 to 300": 1, "300 to 350": 1, "over 350": 5}, "percent_of_heat_by_branch": {"1": 17, "2": 20, "3": 19, "4": 6, "5": 13, "6": 3, "7 to 102": 23}, "modes_that_carry_the_most_heat": [{"branch": 3, "at": "q = (0, 0, 1/3)", "equivalent_wavevectors": 2, "frequency_cm-1": 25, "speed_km_per_s": 4.0, "lifetime_ps": 15, "percent_of_heat": 5.8}, {"branch": 3, "at": "q = (0, 1/9, 0)", "equivalent_wavevectors": 2, "frequency_cm-1": 27, "speed_km_per_s": 3.7, "lifetime_ps": 15, "percent_of_heat": 4.6}, {"branch": 5, "at": "q = (0, 1/9, 1/3)", "equivalent_wavevectors": 4, "frequency_cm-1": 38, "speed_km_per_s": 3.5, "lifetime_ps": 7.7, "percent_of_heat": 4.0}, {"branch": 2, "at": "q = (0, 0, 1/3)", "equivalent_wavevectors": 2, "frequency_cm-1": 17, "speed_km_per_s": 2.4, "lifetime_ps": 23, "percent_of_heat": 3.3}, {"branch": 2, "at": "q = (1/3, 0, −1/3)", "equivalent_wavevectors": 2, "frequency_cm-1": 28, "speed_km_per_s": 2.9, "lifetime_ps": 11, "percent_of_heat": 2.7}, {"branch": 2, "at": "q = (0, 1/9, 0)", "equivalent_wavevectors": 2, "frequency_cm-1": 19, "speed_km_per_s": 2.6, "lifetime_ps": 16, "percent_of_heat": 2.5}, {"branch": 1, "at": "q = (0, 1/9, 0)", "equivalent_wavevectors": 2, "frequency_cm-1": 16, "speed_km_per_s": 2.3, "lifetime_ps": 19, "percent_of_heat": 2.3}, {"branch": 2, "at": "q = (1/3, 0, 0)", "equivalent_wavevectors": 2, "frequency_cm-1": 22, "speed_km_per_s": 2.4, "lifetime_ps": 13, "percent_of_heat": 2.2}], "heat_capacity_weighted_anharmonic_linewidth_percent_of_frequency": 6.2, "cubic_forces_at_classical_thermal_displacements_percent_of_harmonic": 23, "four_phonon_percent_of_heat_carrying_phonons_scattering": 19, "tunnelling_percent_of_conductivity": 44}, "ground_state": {"method": "r²SCAN", "program": "our DFT code", "energy_above_hull_meV_per_atom": 0, "magnetic_order_without_4f_moments": "none"}, "notes_on_the_results": {"notes": ["The direction of the lowest principal value lies 28° from the normal to a and b.", "The conductivity would be 15% higher without four-phonon scattering, and unchanged in the relaxation-time approximation.", "Our own correction for the longest sound waves, which phono3py's mesh samples poorly, gives 11% of the conductivity.", "The grains' walls are taken to scatter every phonon. The conductivity in grains includes 0.54 W/(m K) of tunnelling, which was calculated again with the walls' scattering added to the modes' widths. The values by axis within one grain include tunnelling.", "Tunnelling isn't calculated again for the mean values without four-phonon scattering and with one isotope of each element, but is held at 0.54 W/(m K).", "By the fitted force constants, the lowest optical mode at Γ is 38 cm⁻¹, with 47% of its kinetic energy on Te (35% on Te2 and 13% on Te1), 36% on Pr and 17% on O; and the lowest mode of the waves that double the cell, at q = (0, 0, 1/2), is 23 cm⁻¹, with 51% of its kinetic energy on Te (28% on Te2 and 23% on Te1), 30% on Pr and 18% on O. Under 40 cm⁻¹ the fit can be off by tens of cm⁻¹, and can hide a weak instability. A mode can be low because its atoms are heavy, so these shares needn't show which atom is held most loosely.", "At 600 K its phonons are strongly damped. Heat then also shifts their frequencies, which is left out, and can change the value by a third or more.", "A separate calculation of its harmonic spectrum, by frozen waves, found no imaginary mode at its own wavevectors."]}, "run_times": {"this_property": ["Drawing of randomly displaced supercells: 3 s on 4 vCPUs (AMD EPYC).", "Our DFT code, r²SCAN single point, 74 runs: from 12 s (102 atoms, 2 k-points) to 69 s (170 atoms, 3 k-points) on 16 vCPUs, summing to 38 min.", "Our DFT code, r²SCAN DFPT permittivity and Born charges with their ground state (34 atoms, 25 k-points, 160-point k-mesh for the field's response in a reduced basis): 22 min on 16 vCPUs (Intel Xeon).", "phono3py and FourPhonon, phonon Boltzmann transport with three-phonon scattering and randomly sampled four-phonon processes, after a fit of force constants to given forces (34 atoms, 162 three-phonon q-points): 15 min on 16 vCPUs (AMD EPYC).", "Together these used 20 vCPU-hours."]}}